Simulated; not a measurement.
{"material": "amorphous Mg₀.₉La₀.₁O₀.₆₄N₀.₂₇ on 4H-SiC", "family": "amorphous insulators on GaN and silicon carbide", "design": {"channel": "4H-SiC", "host": "Mg", "guest": "La", "share": 0.1, "nitrogen": 0.3}, "what": "one periodic stack of amorphous Mg₀.₉La₀.₁O₀.₆₄N₀.₂₇ and 4H-SiC(0001), with two interfaces", "formula": "La7Mg58C120H24N21O49Si120", "method": "Quenched from the melt with the learned potential PET-MAD, and partly relaxed in r²SCAN with the channel's inner planes held. The barriers use this stack's line-up, HSE06 edges for the channel, and dielectric-dependent PBE0 edges for the vibrating glass. The channel is two mirrored halves, whose backs are capped with hydrogen and face each other across a gap.", "check_against_measurements": {"summary": "Barriers for holes were compared with 18 photoemission values from three groups, mostly of simple oxides on GaN. A change of insulator within one group's values was 0.63 eV off, against 1.03 eV for predicting no change, but among the metal oxides alone it was hardly better than predicting no change. Barriers for electrons failed the same check (1.6 eV off, no better than no change), and oxynitrides, the interface's own dipole and the other properties are unchecked.", "properties": {"barrier for holes": {"bar": "missed, with an error in a change of 0.63 eV, where 0.5 was allowed and predicting no change gives 1.03", "least_change_taken_as_resolved": "0.65 eV"}}, "failed": {"barrier for electrons": "an error in a change of 1.63 eV, against a bar of 0.50 and 1.60 for predicting no change"}}, "known_limit": "Against 12 measured cases on GaN and SiC, ten of this method's conduction edges were within about 0.8 eV, as often high as low. MgO's was about 3 eV too low, and that of an oxide of Al and Ti 1.5 eV too high. So a change in the barrier for electrons between insulators was no better than predicting none.", "caveats": ["By our own rule, a cell is partly crystallised if its cations' strongest Bragg peak is over half a perfect crystal's. Glassy ones have 0.15 to 0.4 of it, and some lie between.", "The hybrid's gaps of these glasses can miss those of real films by about 2 eV either way. Silica's is 9.9 eV against a measured 8.9 (Afanas'ev and Stesmans, 2000), and MgO's barriers on GaN are 2.3 eV for holes and 0.1 for electrons, against a measured 1.2 and 2.8 (Supardan and colleagues, 2019)."], "why_null": "On GaN, this method put the conduction edge about 3 eV too low for MgO, and 1.5 eV too high for an oxide of Al and Ti, so it gives no barrier for electrons for insulators like those.", "quench_ps": 13.8, "partly_crystallised": false, "strongest_bragg_peak_of_the_cations": 0.314, "barriers_ev": {"electrons": null, "holes": 1.192}, "r2scan_gap_at_one_k_point_ev": 1.393, "largest_force_left_ev_angstrom": 0.055, "structure_from_learned_potential": {"lattice_angstrom": [[9.228, 5.328, 0.0], [-9.228, 5.328, 0.0], [0.0, 0.0, 47.751]], "sites_fractional": [["Si", 0.9964, 0.4989, 0.5724], ["Si", 0.1613, 0.8337, 0.5747], ["Si", 0.0009, 0.0016, 0.5757], ["Si", 0.1689, 0.3393, 0.5726], ["Si", 0.3365, 0.6711, 0.5726], ["Si", 0.3289, 0.1687, 0.5741], ["Si", 0.4996, 0.5013, 0.5738], ["Si", 0.669, 0.8378, 0.5732], ["Si", 0.4997, 0.0016, 0.5734], ["Si", 0.6626, 0.3279, 0.5741], ["Si", 0.8309, 0.6628, 0.5766], ["Si", 0.8358, 0.1705, 0.5754], ["C", 0.1669, 0.6687, 0.561], ["C", 0.3307, 0.0009, 0.5616], ["C", 0.1648, 0.1693, 0.5608], ["C", 0.3354, 0.5041, 0.5601], ["C", 0.5014, 0.8359, 0.5602], ["C", 0.4968, 0.3339, 0.5607], ["C", 0.6665, 0.668, 0.5615], ["C", 0.835, 0.0025, 0.5611], ["C", 0.6667, 0.1643, 0.5601], ["C", 0.8304, 0.4989, 0.5605], ["C", 0.9968, 0.8326, 0.5615], ["C", 0.0011, 0.3352, 0.5601], ["Si", 0.1664, 0.6672, 0.5212], ["Si", 0.3327, 0.0004, 0.5215], ["Si", 0.166, 0.1667, 0.5213], ["Si", 0.3338, 0.5005, 0.5208], ["Si", 0.5007, 0.8341, 0.5208], ["Si", 0.4994, 0.3334, 0.5214], ["Si", 0.6673, 0.6669, 0.5216], ["Si", 0.8337, 0.0005, 0.5216], ["Si", 0.6669, 0.1661, 0.5213], ["Si", 0.8327, 0.5001, 0.5214], ["Si", 0.999, 0.8329, 0.5219], ["Si", 0.9995, 0.333, 0.521], ["C", 0.1667, 0.5, 0.5081], ["C", 0.3333, 0.8333, 0.5081], ["C", 0.1667, 1.0, 0.5081], ["C", 0.3333, 0.3333, 0.5081], ["C", 0.5, 0.6667, 0.5081], ["C", 0.5, 0.1667, 0.5081], ["C", 0.6667, 0.5, 0.5081], ["C", 0.8333, 0.8333, 0.5081], ["C", 0.6667, 1.0, 0.5081], ["C", 0.8333, 0.3333, 0.5081], ["C", 0.0, 0.6667, 0.5081], ["C", 0.0, 0.1667, 0.5081], ["Si", 0.1667, 0.5, 0.4684], ["Si", 0.3333, 0.8333, 0.4684], ["Si", 0.1667, 1.0, 0.4684], ["Si", 0.3333, 0.3333, 0.4684], ["Si", 0.5, 0.6667, 0.4684], ["Si", 0.5, 0.1667, 0.4684], ["Si", 0.6667, 0.5, 0.4684], ["Si", 0.8333, 0.8333, 0.4684], ["Si", 0.6667, 1.0, 0.4684], ["Si", 0.8333, 0.3333, 0.4684], ["Si", 0.0, 0.6667, 0.4684], ["Si", 0.0, 0.1667, 0.4684], ["C", 0.1667, 0.6667, 0.4552], ["C", 0.3333, 0.0, 0.4552], ["C", 0.1667, 0.1667, 0.4552], ["C", 0.3333, 0.5, 0.4552], ["C", 0.5, 0.8333, 0.4552], ["C", 0.5, 0.3333, 0.4552], ["C", 0.6667, 0.6667, 0.4552], ["C", 0.8333, 0.0, 0.4552], ["C", 0.6667, 0.1667, 0.4552], ["C", 0.8333, 0.5, 0.4552], ["C", 0.0, 0.8333, 0.4552], ["C", 0.0, 0.3333, 0.4552], ["Si", 0.1667, 0.6667, 0.4157], ["Si", 0.3333, 0.0, 0.4157], ["Si", 0.1667, 0.1667, 0.4157], ["Si", 0.3333, 0.5, 0.4157], ["Si", 0.5, 0.8333, 0.4157], ["Si", 0.5, 0.3333, 0.4157], ["Si", 0.6667, 0.6667, 0.4157], ["Si", 0.8333, 0.0, 0.4157], ["Si", 0.6667, 0.1667, 0.4157], ["Si", 0.8333, 0.5, 0.4157], ["Si", 0.0, 0.8333, 0.4157], ["Si", 0.0, 0.3333, 0.4157], ["C", 1.0, 0.5, 0.4026], ["C", 0.1667, 0.8333, 0.4026], ["C", 0.0, 0.0, 0.4026], ["C", 0.1667, 0.3333, 0.4026], ["C", 0.3333, 0.6667, 0.4026], ["C", 0.3333, 0.1667, 0.4026], ["C", 0.5, 0.5, 0.4026], ["C", 0.6667, 0.8333, 0.4026], ["C", 0.5, 1.0, 0.4026], ["C", 0.6667, 0.3333, 0.4026], ["C", 0.8333, 0.6667, 0.4026], ["C", 0.8333, 0.1667, 0.4026], ["Si", 1.0, 0.5, 0.363], ["Si", 0.1667, 0.8333, 0.363], ["Si", 0.0, 0.0, 0.363], ["Si", 0.1667, 0.3333, 0.363], ["Si", 0.3333, 0.6667, 0.363], ["Si", 0.3333, 0.1667, 0.363], ["Si", 0.5, 0.5, 0.363], ["Si", 0.6667, 0.8333, 0.363], ["Si", 0.5, 1.0, 0.363], ["Si", 0.6667, 0.3333, 0.363], ["Si", 0.8333, 0.6667, 0.363], ["Si", 0.8333, 0.1667, 0.363], ["C", 0.1667, 0.6667, 0.3498], ["C", 0.3333, 0.0, 0.3498], ["C", 0.1667, 0.1667, 0.3498], ["C", 0.3333, 0.5, 0.3498], ["C", 0.5, 0.8333, 0.3498], ["C", 0.5, 0.3333, 0.3498], ["C", 0.6667, 0.6667, 0.3498], ["C", 0.8333, 0.0, 0.3498], ["C", 0.6667, 0.1667, 0.3498], ["C", 0.8333, 0.5, 0.3498], ["C", 0.0, 0.8333, 0.3498], ["C", 0.0, 0.3333, 0.3498], ["H", 0.1667, 0.6667, 0.3274], ["H", 0.3333, 0.0, 0.3274], ["H", 0.1667, 0.1667, 0.3274], ["H", 0.3333, 0.5, 0.3274], ["H", 0.5, 0.8333, 0.3274], ["H", 0.5, 0.3333, 0.3274], ["H", 0.6667, 0.6667, 0.3274], ["H", 0.8333, 0.0, 0.3274], ["H", 0.6667, 0.1667, 0.3274], ["H", 0.8333, 0.5, 0.3274], ["H", 0.0, 0.8333, 0.3274], ["H", 0.0, 0.3333, 0.3274], ["Si", 0.999, 0.4993, 0.9983], ["Si", 0.1661, 0.8317, 0.0086], ["Si", 0.9997, 0.0, 0.9983], ["Si", 0.1723, 0.3366, 0.9977], ["Si", 0.3377, 0.6713, 0.9977], ["Si", 0.3314, 0.1663, 0.0005], ["Si", 0.4997, 0.501, 0.0002], ["Si", 0.6673, 0.8338, 0.0008], ["Si", 0.5003, 0.0012, 0.9975], ["Si", 0.6639, 0.3311, 0.0011], ["Si", 0.8308, 0.6659, 0.0019], ["Si", 0.8391, 0.1685, 0.9967], ["C", 0.1674, 0.6654, 0.0131], ["C", 0.334, 0.0007, 0.0132], ["C", 0.1662, 0.1663, 0.0128], ["C", 0.3352, 0.5033, 0.0128], ["C", 0.5014, 0.8366, 0.0128], ["C", 0.4977, 0.3323, 0.0133], ["C", 0.6659, 0.6667, 0.0141], ["C", 0.8349, 0.0006, 0.0127], ["C", 0.6679, 0.1659, 0.0122], ["C", 0.8321, 0.4994, 0.0134], ["C", 0.999, 0.8332, 0.0137], ["C", 0.0032, 0.3349, 0.0121], ["Si", 0.1669, 0.665, 0.0532], ["Si", 0.3347, 0.001, 0.0535], ["Si", 0.1661, 0.1674, 0.0522], ["Si", 0.3335, 0.5006, 0.0521], ["Si", 0.5007, 0.8342, 0.0522], ["Si", 0.4992, 0.3334, 0.0528], ["Si", 0.6658, 0.6664, 0.0532], ["Si", 0.8339, 0.0013, 0.0521], ["Si", 0.6677, 0.166, 0.0519], ["Si", 0.833, 0.499, 0.0527], ["Si", 0.9992, 0.8337, 0.0537], ["Si", 0.0002, 0.333, 0.0516], ["C", 0.1667, 0.5, 0.0658], ["C", 0.3333, 0.8333, 0.0658], ["C", 0.1667, 1.0, 0.0658], ["C", 0.3333, 0.3333, 0.0658], ["C", 0.5, 0.6667, 0.0658], ["C", 0.5, 0.1667, 0.0658], ["C", 0.6667, 0.5, 0.0658], ["C", 0.8333, 0.8333, 0.0658], ["C", 0.6667, 1.0, 0.0658], ["C", 0.8333, 0.3333, 0.0658], ["C", 0.0, 0.6667, 0.0658], ["C", 0.0, 0.1667, 0.0658], ["Si", 0.1667, 0.5, 0.1055], ["Si", 0.3333, 0.8333, 0.1055], ["Si", 0.1667, 1.0, 0.1055], ["Si", 0.3333, 0.3333, 0.1055], ["Si", 0.5, 0.6667, 0.1055], ["Si", 0.5, 0.1667, 0.1055], ["Si", 0.6667, 0.5, 0.1055], ["Si", 0.8333, 0.8333, 0.1055], ["Si", 0.6667, 1.0, 0.1055], ["Si", 0.8333, 0.3333, 0.1055], ["Si", 0.0, 0.6667, 0.1055], ["Si", 0.0, 0.1667, 0.1055], ["C", 0.1667, 0.6667, 0.1187], ["C", 0.3333, 0.0, 0.1187], ["C", 0.1667, 0.1667, 0.1187], ["C", 0.3333, 0.5, 0.1187], ["C", 0.5, 0.8333, 0.1187], ["C", 0.5, 0.3333, 0.1187], ["C", 0.6667, 0.6667, 0.1187], ["C", 0.8333, 0.0, 0.1187], ["C", 0.6667, 0.1667, 0.1187], ["C", 0.8333, 0.5, 0.1187], ["C", 0.0, 0.8333, 0.1187], ["C", 0.0, 0.3333, 0.1187], ["Si", 0.1667, 0.6667, 0.1582], ["Si", 0.3333, 0.0, 0.1582], ["Si", 0.1667, 0.1667, 0.1582], ["Si", 0.3333, 0.5, 0.1582], ["Si", 0.5, 0.8333, 0.1582], ["Si", 0.5, 0.3333, 0.1582], ["Si", 0.6667, 0.6667, 0.1582], ["Si", 0.8333, 0.0, 0.1582], ["Si", 0.6667, 0.1667, 0.1582], ["Si", 0.8333, 0.5, 0.1582], ["Si", 0.0, 0.8333, 0.1582], ["Si", 0.0, 0.3333, 0.1582], ["C", 1.0, 0.5, 0.1713], ["C", 0.1667, 0.8333, 0.1713], ["C", 0.0, 0.0, 0.1713], ["C", 0.1667, 0.3333, 0.1713], ["C", 0.3333, 0.6667, 0.1713], ["C", 0.3333, 0.1667, 0.1713], ["C", 0.5, 0.5, 0.1713], ["C", 0.6667, 0.8333, 0.1713], ["C", 0.5, 1.0, 0.1713], ["C", 0.6667, 0.3333, 0.1713], ["C", 0.8333, 0.6667, 0.1713], ["C", 0.8333, 0.1667, 0.1713], ["Si", 1.0, 0.5, 0.2109], ["Si", 0.1667, 0.8333, 0.2109], ["Si", 0.0, 0.0, 0.2109], ["Si", 0.1667, 0.3333, 0.2109], ["Si", 0.3333, 0.6667, 0.2109], ["Si", 0.3333, 0.1667, 0.2109], ["Si", 0.5, 0.5, 0.2109], ["Si", 0.6667, 0.8333, 0.2109], ["Si", 0.5, 1.0, 0.2109], ["Si", 0.6667, 0.3333, 0.2109], ["Si", 0.8333, 0.6667, 0.2109], ["Si", 0.8333, 0.1667, 0.2109], ["C", 0.1667, 0.6667, 0.2241], ["C", 0.3333, 0.0, 0.2241], ["C", 0.1667, 0.1667, 0.2241], ["C", 0.3333, 0.5, 0.2241], ["C", 0.5, 0.8333, 0.2241], ["C", 0.5, 0.3333, 0.2241], ["C", 0.6667, 0.6667, 0.2241], ["C", 0.8333, 0.0, 0.2241], ["C", 0.6667, 0.1667, 0.2241], ["C", 0.8333, 0.5, 0.2241], ["C", 0.0, 0.8333, 0.2241], ["C", 0.0, 0.3333, 0.2241], ["H", 0.1667, 0.6667, 0.2465], ["H", 0.3333, 0.0, 0.2465], ["H", 0.1667, 0.1667, 0.2465], ["H", 0.3333, 0.5, 0.2465], ["H", 0.5, 0.8333, 0.2465], ["H", 0.5, 0.3333, 0.2465], ["H", 0.6667, 0.6667, 0.2465], ["H", 0.8333, 0.0, 0.2465], ["H", 0.6667, 0.1667, 0.2465], ["H", 0.8333, 0.5, 0.2465], ["H", 0.0, 0.8333, 0.2465], ["H", 0.0, 0.3333, 0.2465], ["Mg", 0.3428, 0.6837, 0.6816], ["Mg", 0.7088, 0.1027, 0.7733], ["La", 0.5592, 0.0373, 0.8839], ["O", 0.3168, 0.8107, 0.8779], ["N", 0.5518, 0.7118, 0.6703], ["O", 0.3588, 0.0038, 0.6534], ["N", 0.0658, 0.383, 0.7713], ["O", 0.8458, 0.5438, 0.7668], ["O", 0.2498, 0.7073, 0.7639], ["O", 0.3344, 0.0994, 0.9078], ["N", 0.8443, 0.1676, 0.9611], ["Mg", 0.241, 0.8049, 0.7284], ["N", 0.8009, 0.0777, 0.8601], ["Mg", 0.6697, 0.0199, 0.6263], ["Mg", 0.5092, 0.6755, 0.6287], ["La", 0.4957, 0.3308, 0.9288], ["Mg", 0.3141, 0.9894, 0.9434], ["O", 0.7241, 0.5287, 0.9201], ["O", 0.4928, 0.5042, 0.609], ["O", 0.6442, 0.5327, 0.8136], ["Mg", 0.8273, 0.6609, 0.8366], ["N", 0.0078, 0.006, 0.6113], ["Mg", 0.1498, 0.042, 0.8293], ["Mg", 0.6509, 0.4282, 0.7796], ["Mg", 0.1659, 0.6503, 0.9417], ["O", 0.5077, 0.5051, 0.9658], ["Mg", 0.478, 0.1675, 0.6283], ["O", 0.6913, 0.0638, 0.6677], ["Mg", 0.7327, 0.1106, 0.8248], ["O", 0.1763, 0.5073, 0.9155], ["O", 0.1348, 0.8116, 0.9305], ["O", 0.5796, 0.1838, 0.7076], ["O", 0.5685, 0.7745, 0.7442], ["N", 0.651, 0.311, 0.6083], ["Mg", 0.8237, 0.5025, 0.9512], ["Mg", 0.5881, 0.6897, 0.8182], ["Mg", 0.9834, 0.2337, 0.7389], ["Mg", 0.9027, 0.416, 0.7871], ["O", 0.1188, 0.0807, 0.8683], ["O", 0.7085, 0.7489, 0.8549], ["Mg", 0.0193, 0.1878, 0.626], ["Mg", 0.0113, 0.5368, 0.6856], ["N", 0.9973, 0.5084, 0.9633], ["O", 0.6655, 0.8236, 0.9661], ["N", 0.37, 0.151, 0.8287], ["O", 0.4917, 0.9892, 0.6082], ["Mg", 0.653, 0.4693, 0.6285], ["O", 0.2982, 0.5306, 0.7106], ["N", 0.8454, 0.1803, 0.6108], ["Mg", 0.4363, 0.1117, 0.7394], ["Mg", 0.0275, 0.2051, 0.8556], ["La", 0.1413, 0.0028, 0.6488], ["Mg", 0.4942, 0.0252, 0.6807], ["O", 0.1547, 0.8259, 0.6094], ["N", 0.6996, 0.2549, 0.8015], ["O", 0.9818, 0.8474, 0.8208], ["O", 0.1819, 0.3578, 0.6076], ["Mg", 0.7648, 0.8796, 0.759], ["O", 0.9911, 0.3481, 0.705], ["O", 0.8233, 0.8196, 0.9147], ["O", 0.0358, 0.5859, 0.811], ["N", 0.1787, 0.2278, 0.7326], ["Mg", 0.9995, 0.5021, 0.8477], ["O", 0.5448, 0.3732, 0.8747], ["Mg", 0.1412, 0.5255, 0.7374], ["N", 0.8117, 0.4423, 0.6661], ["Mg", 0.8328, 0.8317, 0.6255], ["O", 0.346, 0.6766, 0.6077], ["Mg", 0.1629, 0.1571, 0.9497], ["Mg", 0.1674, 0.3303, 0.6949], ["Mg", 0.9939, 0.6447, 0.6311], ["Mg", 0.3361, 0.1865, 0.8709], ["O", 0.2312, 0.9643, 0.7436], ["O", 0.6586, 0.3333, 0.9664], ["Mg", 0.9634, 0.8174, 0.9422], ["Mg", 0.8236, 0.3404, 0.6282], ["Mg", 0.4641, 0.7924, 0.7777], ["O", 0.1583, 0.2368, 0.6581], ["O", 0.7856, 0.0673, 0.738], ["N", 0.9071, 0.596, 0.8686], ["N", 0.825, 0.6542, 0.6123], ["La", 0.2201, 0.3006, 0.786], ["O", 0.9135, 0.8352, 0.7457], ["O", 0.9982, 0.4964, 0.607], ["N", 0.3392, 0.6815, 0.9629], ["O", 0.3288, 0.1554, 0.9658], ["O", 0.8716, 0.8503, 0.667], ["O", 0.6683, 0.2424, 0.9104], ["Mg", 0.8228, 0.9837, 0.9446], ["Mg", 0.6739, 0.1723, 0.9481], ["O", 0.3917, 0.6208, 0.8057], ["O", 0.0492, 0.1396, 0.8146], ["Mg", 0.1974, 0.5726, 0.7961], ["Mg", 0.7525, 0.422, 0.8893], ["O", 0.4884, 0.3342, 0.6546], ["Mg", 0.5734, 0.9463, 0.7296], ["La", 0.0515, 0.7662, 0.7793], ["O", 0.4081, 0.8618, 0.705], ["Mg", 0.7094, 0.649, 0.6777], ["N", 0.6965, 0.9229, 0.798], ["La", 0.1141, 0.8336, 0.8823], ["Mg", 0.4728, 0.1295, 0.7947], ["O", 0.5028, 0.0067, 0.7639], ["Mg", 0.3132, 0.8295, 0.6301], ["O", 0.492, 0.5761, 0.912], ["Mg", 0.6644, 0.6646, 0.9433], ["O", 0.1222, 0.4184, 0.8527], ["Mg", 0.5605, 0.3475, 0.8346], ["N", 0.6196, 0.5204, 0.7139], ["N", 0.1732, 0.6488, 0.6566], ["O", 0.8266, 0.6699, 0.9676], ["Mg", 0.7301, 0.9102, 0.6772], ["O", 0.6656, 0.8422, 0.6088], ["Mg", 0.5135, 0.8467, 0.9471], ["Mg", 0.8394, 0.6203, 0.7305], ["N", 0.9974, 0.9863, 0.9632], ["Mg", 0.4119, 0.3592, 0.7312], ["Mg", 0.0898, 0.0122, 0.7331], ["Mg", 0.3357, 0.3359, 0.6318], ["La", 0.3172, 0.5908, 0.8787], ["Mg", 0.0223, 0.3511, 0.946], ["N", 0.4895, 0.0064, 0.9621], ["O", 0.6362, 0.9305, 0.9131], ["Mg", 0.1707, 0.5199, 0.6257], ["Mg", 0.6736, 0.6219, 0.8891], ["Mg", 0.7874, 0.2486, 0.6913], ["N", 0.1876, 0.3381, 0.9622], ["Mg", 0.7715, 0.9124, 0.8848], ["O", 0.4612, 0.2757, 0.764], ["Mg", 0.86, 0.95, 0.825], ["Mg", 0.5121, 0.6374, 0.7143], ["Mg", 0.3407, 0.5177, 0.9441], ["O", 0.3184, 0.1696, 0.6087], ["O", 0.045, 0.6433, 0.721], ["Mg", 0.6106, 0.3627, 0.6869]]}, "structure_after_r2scan": {"lattice_angstrom": [[9.228, 5.328, 0.0], [-9.228, 5.328, 0.0], [0.0, 0.0, 47.751]], "sites_fractional": [["Si", 0.9974, 0.4991, 0.5722], ["Si", 0.1623, 0.8336, 0.5744], ["Si", 0.0017, 0.0015, 0.5754], ["Si", 0.1696, 0.3391, 0.5725], ["Si", 0.3367, 0.6706, 0.5724], ["Si", 0.3297, 0.1684, 0.5739], ["Si", 0.499, 0.5009, 0.5733], ["Si", 0.6687, 0.8372, 0.573], ["Si", 0.4999, 0.0011, 0.5732], ["Si", 0.6633, 0.3271, 0.5739], ["Si", 0.8313, 0.6624, 0.5764], ["Si", 0.8367, 0.1706, 0.5752], ["C", 0.1673, 0.6686, 0.561], ["C", 0.3313, 0.0008, 0.5616], ["C", 0.1657, 0.1693, 0.5608], ["C", 0.3353, 0.5037, 0.56], ["C", 0.5016, 0.8356, 0.5602], ["C", 0.4976, 0.3338, 0.5607], ["C", 0.6669, 0.6679, 0.5616], ["C", 0.8352, 0.0021, 0.5612], ["C", 0.6671, 0.1639, 0.5602], ["C", 0.8311, 0.4986, 0.5606], ["C", 0.9973, 0.8322, 0.5615], ["C", 0.0017, 0.3353, 0.5602], ["Si", 0.1666, 0.6671, 0.5212], ["Si", 0.3328, 0.0003, 0.5215], ["Si", 0.1661, 0.1668, 0.5213], ["Si", 0.3337, 0.5004, 0.5207], ["Si", 0.5007, 0.834, 0.5208], ["Si", 0.4994, 0.3333, 0.5213], ["Si", 0.6673, 0.6669, 0.5215], ["Si", 0.8338, 0.0005, 0.5216], ["Si", 0.6671, 0.1659, 0.5212], ["Si", 0.8327, 0.5, 0.5214], ["Si", 0.999, 0.8327, 0.5218], ["Si", 0.9996, 0.333, 0.521], ["C", 0.1667, 0.5, 0.5081], ["C", 0.3333, 0.8333, 0.5081], ["C", 0.1667, 1.0, 0.5081], ["C", 0.3333, 0.3333, 0.5081], ["C", 0.5, 0.6667, 0.5081], ["C", 0.5, 0.1667, 0.5081], ["C", 0.6667, 0.5, 0.5081], ["C", 0.8333, 0.8333, 0.5081], ["C", 0.6667, 1.0, 0.5081], ["C", 0.8333, 0.3333, 0.5081], ["C", 0.0, 0.6667, 0.5081], ["C", 0.0, 0.1667, 0.5081], ["Si", 0.1667, 0.5, 0.4684], ["Si", 0.3333, 0.8333, 0.4684], ["Si", 0.1667, 1.0, 0.4684], ["Si", 0.3333, 0.3333, 0.4684], ["Si", 0.5, 0.6667, 0.4684], ["Si", 0.5, 0.1667, 0.4684], ["Si", 0.6667, 0.5, 0.4684], ["Si", 0.8333, 0.8333, 0.4684], ["Si", 0.6667, 1.0, 0.4684], ["Si", 0.8333, 0.3333, 0.4684], ["Si", 0.0, 0.6667, 0.4684], ["Si", 0.0, 0.1667, 0.4684], ["C", 0.1667, 0.6667, 0.4552], ["C", 0.3333, 0.0, 0.4552], ["C", 0.1667, 0.1667, 0.4552], ["C", 0.3333, 0.5, 0.4552], ["C", 0.5, 0.8333, 0.4552], ["C", 0.5, 0.3333, 0.4552], ["C", 0.6667, 0.6667, 0.4552], ["C", 0.8333, 0.0, 0.4552], ["C", 0.6667, 0.1667, 0.4552], ["C", 0.8333, 0.5, 0.4552], ["C", 0.0, 0.8333, 0.4552], ["C", 0.0, 0.3333, 0.4552], ["Si", 0.1667, 0.6667, 0.4157], ["Si", 0.3333, 0.0, 0.4157], ["Si", 0.1667, 0.1667, 0.4157], ["Si", 0.3333, 0.5, 0.4157], ["Si", 0.5, 0.8333, 0.4157], ["Si", 0.5, 0.3333, 0.4157], ["Si", 0.6667, 0.6667, 0.4157], ["Si", 0.8333, 0.0, 0.4157], ["Si", 0.6667, 0.1667, 0.4157], ["Si", 0.8333, 0.5, 0.4157], ["Si", 0.0, 0.8333, 0.4157], ["Si", 0.0, 0.3333, 0.4157], ["C", 1.0, 0.5, 0.4026], ["C", 0.1667, 0.8333, 0.4026], ["C", 0.0, 0.0, 0.4026], ["C", 0.1667, 0.3333, 0.4026], ["C", 0.3333, 0.6667, 0.4026], ["C", 0.3333, 0.1667, 0.4026], ["C", 0.5, 0.5, 0.4026], ["C", 0.6667, 0.8333, 0.4026], ["C", 0.5, 1.0, 0.4026], ["C", 0.6667, 0.3333, 0.4026], ["C", 0.8333, 0.6667, 0.4026], ["C", 0.8333, 0.1667, 0.4026], ["Si", 1.0, 0.5, 0.363], ["Si", 0.1667, 0.8333, 0.363], ["Si", 0.0, 0.0, 0.363], ["Si", 0.1667, 0.3333, 0.363], ["Si", 0.3333, 0.6667, 0.363], ["Si", 0.3333, 0.1667, 0.363], ["Si", 0.5, 0.5, 0.363], ["Si", 0.6667, 0.8333, 0.363], ["Si", 0.5, 1.0, 0.363], ["Si", 0.6667, 0.3333, 0.363], ["Si", 0.8333, 0.6667, 0.363], ["Si", 0.8333, 0.1667, 0.363], ["C", 0.1667, 0.6667, 0.3498], ["C", 0.3333, 0.0, 0.3498], ["C", 0.1667, 0.1667, 0.3498], ["C", 0.3333, 0.5, 0.3498], ["C", 0.5, 0.8333, 0.3498], ["C", 0.5, 0.3333, 0.3498], ["C", 0.6667, 0.6667, 0.3498], ["C", 0.8333, 0.0, 0.3498], ["C", 0.6667, 0.1667, 0.3498], ["C", 0.8333, 0.5, 0.3498], ["C", 0.0, 0.8333, 0.3498], ["C", 0.0, 0.3333, 0.3498], ["H", 0.1667, 0.6667, 0.3274], ["H", 0.3333, 0.0, 0.3274], ["H", 0.1667, 0.1667, 0.3274], ["H", 0.3333, 0.5, 0.3274], ["H", 0.5, 0.8333, 0.3274], ["H", 0.5, 0.3333, 0.3274], ["H", 0.6667, 0.6667, 0.3274], ["H", 0.8333, 0.0, 0.3274], ["H", 0.6667, 0.1667, 0.3274], ["H", 0.8333, 0.5, 0.3274], ["H", 0.0, 0.8333, 0.3274], ["H", 0.0, 0.3333, 0.3274], ["Si", 0.9974, 0.4977, 0.9985], ["Si", 0.1652, 0.8296, 0.0082], ["Si", 0.0001, 0.9961, 0.9997], ["Si", 0.1709, 0.3364, 0.9985], ["Si", 0.3364, 0.6691, 0.9979], ["Si", 0.3322, 0.1648, 0.0006], ["Si", 0.4996, 0.4994, 1.0], ["Si", 0.6658, 0.8311, 0.0006], ["Si", 0.5, 0.9988, 0.9973], ["Si", 0.664, 0.3304, 0.0013], ["Si", 0.8298, 0.6644, 0.0019], ["Si", 0.8395, 0.1656, 0.9971], ["C", 0.1666, 0.6636, 0.0131], ["C", 0.3336, 0.9988, 0.0129], ["C", 0.1669, 0.1655, 0.0129], ["C", 0.3354, 0.5021, 0.0129], ["C", 0.5008, 0.8348, 0.0127], ["C", 0.4978, 0.3311, 0.0132], ["C", 0.6651, 0.6652, 0.0139], ["C", 0.8339, 0.9977, 0.0128], ["C", 0.6679, 0.1646, 0.012], ["C", 0.8313, 0.4983, 0.0135], ["C", 0.9983, 0.8298, 0.0143], ["C", 0.0018, 0.3333, 0.0124], ["Si", 0.1667, 0.665, 0.0532], ["Si", 0.3342, 0.0003, 0.0534], ["Si", 0.1665, 0.1673, 0.0524], ["Si", 0.3338, 0.5006, 0.0522], ["Si", 0.5007, 0.8339, 0.0521], ["Si", 0.499, 0.3333, 0.0528], ["Si", 0.6655, 0.666, 0.053], ["Si", 0.8334, 0.0006, 0.0522], ["Si", 0.6677, 0.1656, 0.0519], ["Si", 0.8328, 0.4989, 0.0528], ["Si", 0.999, 0.8328, 0.054], ["Si", 0.9998, 0.3328, 0.0518], ["C", 0.1667, 0.5, 0.0658], ["C", 0.3333, 0.8333, 0.0658], ["C", 0.1667, 1.0, 0.0658], ["C", 0.3333, 0.3333, 0.0658], ["C", 0.5, 0.6667, 0.0658], ["C", 0.5, 0.1667, 0.0658], ["C", 0.6667, 0.5, 0.0658], ["C", 0.8333, 0.8333, 0.0658], ["C", 0.6667, 1.0, 0.0658], ["C", 0.8333, 0.3333, 0.0658], ["C", 0.0, 0.6667, 0.0658], ["C", 0.0, 0.1667, 0.0658], ["Si", 0.1667, 0.5, 0.1055], ["Si", 0.3333, 0.8333, 0.1055], ["Si", 0.1667, 1.0, 0.1055], ["Si", 0.3333, 0.3333, 0.1055], ["Si", 0.5, 0.6667, 0.1055], ["Si", 0.5, 0.1667, 0.1055], ["Si", 0.6667, 0.5, 0.1055], ["Si", 0.8333, 0.8333, 0.1055], ["Si", 0.6667, 1.0, 0.1055], ["Si", 0.8333, 0.3333, 0.1055], ["Si", 0.0, 0.6667, 0.1055], ["Si", 0.0, 0.1667, 0.1055], ["C", 0.1667, 0.6667, 0.1187], ["C", 0.3333, 0.0, 0.1187], ["C", 0.1667, 0.1667, 0.1187], ["C", 0.3333, 0.5, 0.1187], ["C", 0.5, 0.8333, 0.1187], ["C", 0.5, 0.3333, 0.1187], ["C", 0.6667, 0.6667, 0.1187], ["C", 0.8333, 0.0, 0.1187], ["C", 0.6667, 0.1667, 0.1187], ["C", 0.8333, 0.5, 0.1187], ["C", 0.0, 0.8333, 0.1187], ["C", 0.0, 0.3333, 0.1187], ["Si", 0.1667, 0.6667, 0.1582], ["Si", 0.3333, 0.0, 0.1582], ["Si", 0.1667, 0.1667, 0.1582], ["Si", 0.3333, 0.5, 0.1582], ["Si", 0.5, 0.8333, 0.1582], ["Si", 0.5, 0.3333, 0.1582], ["Si", 0.6667, 0.6667, 0.1582], ["Si", 0.8333, 0.0, 0.1582], ["Si", 0.6667, 0.1667, 0.1582], ["Si", 0.8333, 0.5, 0.1582], ["Si", 0.0, 0.8333, 0.1582], ["Si", 0.0, 0.3333, 0.1582], ["C", 1.0, 0.5, 0.1713], ["C", 0.1667, 0.8333, 0.1713], ["C", 0.0, 0.0, 0.1713], ["C", 0.1667, 0.3333, 0.1713], ["C", 0.3333, 0.6667, 0.1713], ["C", 0.3333, 0.1667, 0.1713], ["C", 0.5, 0.5, 0.1713], ["C", 0.6667, 0.8333, 0.1713], ["C", 0.5, 1.0, 0.1713], ["C", 0.6667, 0.3333, 0.1713], ["C", 0.8333, 0.6667, 0.1713], ["C", 0.8333, 0.1667, 0.1713], ["Si", 1.0, 0.5, 0.2109], ["Si", 0.1667, 0.8333, 0.2109], ["Si", 0.0, 0.0, 0.2109], ["Si", 0.1667, 0.3333, 0.2109], ["Si", 0.3333, 0.6667, 0.2109], ["Si", 0.3333, 0.1667, 0.2109], ["Si", 0.5, 0.5, 0.2109], ["Si", 0.6667, 0.8333, 0.2109], ["Si", 0.5, 1.0, 0.2109], ["Si", 0.6667, 0.3333, 0.2109], ["Si", 0.8333, 0.6667, 0.2109], ["Si", 0.8333, 0.1667, 0.2109], ["C", 0.1667, 0.6667, 0.2241], ["C", 0.3333, 0.0, 0.2241], ["C", 0.1667, 0.1667, 0.2241], ["C", 0.3333, 0.5, 0.2241], ["C", 0.5, 0.8333, 0.2241], ["C", 0.5, 0.3333, 0.2241], ["C", 0.6667, 0.6667, 0.2241], ["C", 0.8333, 0.0, 0.2241], ["C", 0.6667, 0.1667, 0.2241], ["C", 0.8333, 0.5, 0.2241], ["C", 0.0, 0.8333, 0.2241], ["C", 0.0, 0.3333, 0.2241], ["H", 0.1667, 0.6667, 0.2465], ["H", 0.3333, 0.0, 0.2465], ["H", 0.1667, 0.1667, 0.2465], ["H", 0.3333, 0.5, 0.2465], ["H", 0.5, 0.8333, 0.2465], ["H", 0.5, 0.3333, 0.2465], ["H", 0.6667, 0.6667, 0.2465], ["H", 0.8333, 0.0, 0.2465], ["H", 0.6667, 0.1667, 0.2465], ["H", 0.8333, 0.5, 0.2465], ["H", 0.0, 0.8333, 0.2465], ["H", 0.0, 0.3333, 0.2465], ["Mg", 0.3464, 0.6862, 0.6815], ["Mg", 0.7174, 0.0887, 0.7746], ["La", 0.532, 0.0248, 0.8845], ["O", 0.3006, 0.8022, 0.8733], ["N", 0.5517, 0.7072, 0.6699], ["O", 0.3619, 0.0042, 0.6538], ["N", 0.0707, 0.3725, 0.771], ["O", 0.8533, 0.5309, 0.7656], ["O", 0.2537, 0.6999, 0.7646], ["O", 0.3608, 0.0875, 0.9054], ["N", 0.8466, 0.1617, 0.9612], ["Mg", 0.2479, 0.7988, 0.7294], ["N", 0.821, 0.0589, 0.8589], ["Mg", 0.6714, 0.0201, 0.6258], ["Mg", 0.5094, 0.6745, 0.628], ["La", 0.4981, 0.3207, 0.9293], ["Mg", 0.3136, 0.9839, 0.943], ["O", 0.7236, 0.5265, 0.919], ["O", 0.4924, 0.5032, 0.6086], ["O", 0.6557, 0.5202, 0.8126], ["Mg", 0.8281, 0.648, 0.8374], ["N", 0.0089, 0.0054, 0.6112], ["Mg", 0.1655, 0.0375, 0.8291], ["Mg", 0.6571, 0.4233, 0.7775], ["Mg", 0.1625, 0.6465, 0.9419], ["O", 0.5077, 0.5023, 0.9654], ["Mg", 0.4796, 0.166, 0.6279], ["O", 0.6928, 0.0583, 0.668], ["Mg", 0.7296, 0.0915, 0.8268], ["O", 0.1705, 0.5038, 0.9157], ["O", 0.1346, 0.8097, 0.93], ["O", 0.5843, 0.1834, 0.7076], ["O", 0.5749, 0.7675, 0.7425], ["N", 0.6523, 0.3103, 0.6083], ["Mg", 0.822, 0.502, 0.951], ["Mg", 0.5913, 0.6726, 0.817], ["Mg", 0.9919, 0.2245, 0.7385], ["Mg", 0.9064, 0.4033, 0.7873], ["O", 0.1427, 0.0864, 0.8681], ["O", 0.6878, 0.7143, 0.8556], ["Mg", 0.0214, 0.1877, 0.6259], ["Mg", 0.0193, 0.534, 0.685], ["N", 0.9939, 0.5049, 0.9634], ["O", 0.6637, 0.8219, 0.9656], ["N", 0.3858, 0.1366, 0.8288], ["O", 0.4928, 0.9893, 0.6082], ["Mg", 0.649, 0.4694, 0.6266], ["O", 0.2981, 0.5311, 0.7101], ["N", 0.8475, 0.1805, 0.6109], ["Mg", 0.4426, 0.101, 0.7392], ["Mg", 0.0425, 0.1983, 0.8555], ["La", 0.1423, 0.001, 0.6479], ["Mg", 0.4977, 0.0248, 0.6807], ["O", 0.1563, 0.8261, 0.6093], ["N", 0.7058, 0.2415, 0.803], ["O", 0.9884, 0.8389, 0.8232], ["O", 0.1828, 0.3572, 0.6076], ["Mg", 0.7688, 0.8678, 0.7584], ["O", 0.9961, 0.3417, 0.7053], ["O", 0.822, 0.8311, 0.9169], ["O", 0.0408, 0.5741, 0.8108], ["N", 0.1901, 0.2218, 0.7311], ["Mg", 0.0118, 0.4949, 0.8477], ["O", 0.5598, 0.3627, 0.8727], ["Mg", 0.1394, 0.5161, 0.7369], ["N", 0.8191, 0.433, 0.6666], ["Mg", 0.8333, 0.8319, 0.6251], ["O", 0.3465, 0.6765, 0.6075], ["Mg", 0.1596, 0.1574, 0.9534], ["Mg", 0.1748, 0.3288, 0.6946], ["Mg", 0.9967, 0.646, 0.6306], ["Mg", 0.3543, 0.186, 0.8694], ["O", 0.2375, 0.957, 0.7458], ["O", 0.6594, 0.3321, 0.9666], ["Mg", 0.9636, 0.8145, 0.9421], ["Mg", 0.8264, 0.3419, 0.6277], ["Mg", 0.4687, 0.7766, 0.7761], ["O", 0.1615, 0.2355, 0.658], ["O", 0.7952, 0.0576, 0.7389], ["N", 0.9147, 0.5841, 0.8684], ["N", 0.8254, 0.6534, 0.6126], ["La", 0.2351, 0.3014, 0.7854], ["O", 0.9209, 0.8269, 0.7464], ["O", 0.9999, 0.4977, 0.607], ["N", 0.3366, 0.6774, 0.9629], ["O", 0.3297, 0.1536, 0.9654], ["O", 0.8723, 0.847, 0.6671], ["O", 0.6768, 0.2362, 0.9111], ["Mg", 0.834, 0.9796, 0.9466], ["Mg", 0.6786, 0.1728, 0.9491], ["O", 0.3962, 0.5919, 0.8011], ["O", 0.0664, 0.1324, 0.8135], ["Mg", 0.2015, 0.5599, 0.7958], ["Mg", 0.765, 0.4159, 0.8902], ["O", 0.4944, 0.3407, 0.6546], ["Mg", 0.5841, 0.9429, 0.7291], ["La", 0.0537, 0.754, 0.7799], ["O", 0.4138, 0.8638, 0.7055], ["Mg", 0.7099, 0.6439, 0.6767], ["N", 0.6977, 0.905, 0.7982], ["La", 0.1037, 0.8252, 0.8807], ["Mg", 0.4796, 0.1174, 0.7938], ["O", 0.5137, 0.9994, 0.7634], ["Mg", 0.3158, 0.8302, 0.6296], ["O", 0.4704, 0.5342, 0.9107], ["Mg", 0.6647, 0.6619, 0.9419], ["O", 0.1386, 0.4142, 0.8521], ["Mg", 0.5872, 0.3298, 0.8326], ["N", 0.6259, 0.5165, 0.7137], ["N", 0.1777, 0.6511, 0.6562], ["O", 0.825, 0.6677, 0.9675], ["Mg", 0.7295, 0.9037, 0.6769], ["O", 0.6663, 0.8419, 0.6088], ["Mg", 0.5095, 0.8404, 0.9465], ["Mg", 0.8477, 0.6152, 0.7295], ["N", 0.0023, 0.9792, 0.9648], ["Mg", 0.4222, 0.3465, 0.7298], ["Mg", 0.098, 0.0048, 0.7337], ["Mg", 0.337, 0.335, 0.6314], ["La", 0.3205, 0.5943, 0.8803], ["Mg", 0.0196, 0.3491, 0.9457], ["N", 0.4917, 0.0046, 0.9616], ["O", 0.568, 0.8635, 0.9062], ["Mg", 0.1721, 0.5202, 0.6252], ["Mg", 0.6342, 0.57, 0.8854], ["Mg", 0.7951, 0.248, 0.6903], ["N", 0.1831, 0.3388, 0.9631], ["Mg", 0.7442, 0.8823, 0.8839], ["O", 0.4696, 0.2667, 0.7635], ["Mg", 0.8725, 0.9493, 0.8242], ["Mg", 0.5119, 0.6281, 0.713], ["Mg", 0.3374, 0.5108, 0.9444], ["O", 0.3205, 0.1694, 0.6087], ["O", 0.0525, 0.6403, 0.7207], ["Mg", 0.6194, 0.3612, 0.6859]]}, "definitions": "The barrier for holes is the channel's valence edge less the insulator's, and that for electrons is the insulator's conduction edge less the channel's. By our own rule, the glass's valence edge passes over one filled level for every 20 anions, which in oxides usually puts it 0.2 to 0.7 eV under the highest, and with nitrogen can put it further. Its conduction edge passes over up to as many empty levels that are spread over fewer than ten atoms.", "run_times": ["r²SCAN and HSE06 on the channel's crystal (8 atoms): 8 s on 16 vCPUs (Intel Xeon).", "melt, quench and vibrations of the glass with PET-MAD, 6 runs (132 atoms): 1,288 to 1,425 s each on 4 vCPUs (Intel Xeon).", "r²SCAN relaxation of the glass in the DFT code, 6 runs (132 atoms): 103 to 543 s each on 16 vCPUs (AMD EPYC).", "levels of the glass in the DFT code, once with HSE06 and twice with dielectric-dependent PBE0, 6 runs (132 atoms): 415 to 891 s each on 16 vCPUs (AMD EPYC, Intel Xeon).", "melt and quench of the insulator on the channel with PET-MAD, 10 runs (303 atoms): 1,131 to 2,499 s each on 16 vCPUs (AMD EPYC).", "r²SCAN relaxation of the stack in the DFT code, 10 runs (399 atoms): 291 to 1,221 s each on 16 vCPUs (Intel Xeon)."]}